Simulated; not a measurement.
{"formula": "Sc2Mg3Pt4", "space_group": "C2/m", "property": "orbital make-up of the electronic states", "method": {"name": "r²SCAN, with Löwdin's projections of the states", "program": "our DFT code", "known_error": "In our tests on 61 crystals, our DFT code and VASP agreed within 0.05 eV on a centre and 1 point on a share nine times in ten, but another choice of orbitals often changes a share by 10 to 60% of itself, and typically moves a centre by 0.1 eV, or by 0.3 for an early metal's d and 0.7 for a metal's p."}, "notes": ["Our DFT code projects the states on free atoms' orbitals, made orthogonal by Löwdin's method, and our own script averages over energy, so counts and shares are approximate.", "A shell's centre is the mean energy of the middle 80% of its filled states, over all its element's atoms, and its marks are the means around their 10% and 90% points. Its count includes its share of the bonds, so a formally empty shell has one too.", "Energies are from the Fermi level, and states are counted down to −12 eV, or −17 for Sc 3d. A shell may have gaps between its marks, so its centre is a mean and needn't be a level. Weight in a distant band can pull a mark far out, and the centre too.", "Densities of states are of both spins, and are converged to about 5%, except beside narrow peaks and in dips. Those at the Fermi level are averaged over about 0.1 eV, so beside a steep edge they take in its tail.", "The d shell of Sc is wide enough to take in part of the neighbours' states, so its weight in the filled states and at the Fermi level can be too high.", "These states are calculated without spin–orbit coupling, which would split Pt 5d."], "caution": "Some of these results are doubtful; see the notes after them.", "structure": {"cell": {"a": 8.299, "b": 4.288, "c": 8.642, "beta": 97.75}, "sites": [["Sc", "4i", 0.3296, 0, 0.7889], ["Mg", "2a", 0, 0, 0], ["Mg", "4i", 0.3434, 0, 0.4286], ["Pt", "4i", 0.0143, 0, 0.3321], ["Pt", "4i", 0.3343, 0, 0.1108]], "relaxed_in": "r²SCAN", "starting_structure": "a calculated one from the Alexandria database"}, "values": {"filled_shells": {"Sc 3d": {"electrons_per_atom": 1.9, "centre_eV": -2.88, "lower_mark_eV": -5.2, "upper_mark_eV": -0.4}, "Pt 5d": {"electrons_per_atom": 9.2, "centre_eV": -3.61, "lower_mark_eV": -4.9, "upper_mark_eV": -2.2}}, "states_at_the_fermi_level_per_eV_per_atom": 0.3, "mean_states_per_eV_per_atom_in_ranges_from_the_fermi_level": {"−1.5 to 0 eV": 0.37, "−0.3 to 0 eV": 0.33, "0 to 0.3 eV": 0.27, "0 to 1.5 eV": 0.49}, "shares_at_the_fermi_level_percent": {"Sc 3d": 37, "Pt 5d": 17, "the rest": 45}, "states_at_the_fermi_level_per_eV_per_atom_of_its_element": {"Sc 3d": 0.5, "Pt 5d": 0.12}}, "ground_state": {"method": "r²SCAN", "program": "our DFT code", "energy_above_hull_meV_per_atom": 54, "magnetic_order": "none"}, "notes_on_the_results": {"notes": ["Within 1.5 eV of the Fermi level the density of states, per eV and atom and averaged over about 0.1 eV, is highest (0.73) at +1.35 eV. Within 1.5 eV of the Fermi level it is lowest (0.27) at +0.15 eV.", "The rest of the states lies in shells that aren't named, such as most elements' outer s, or in no orbital, as between the atoms. At the Fermi level it is so large that the named shells are a poor description. Most metals' empty p shells aren't projected on, so their neighbours' counts and shares take in part of that weight."]}, "run_times": {"this_property": ["Our DFT code, r²SCAN single point with density of states (9 atoms, 324 k-points, 2,312-point k-mesh for the density of states): 28 s on 16 vCPUs (AMD EPYC)."]}}